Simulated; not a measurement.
{"formula": "K4AgCl6", "space_group": "P4/mnc", "property": "Bader charges", "method": {"name": "r²SCAN+rVV10, with Bader's analysis of the density", "program": "our DFT code", "known_error": "In our tests on over 100 crystals, our DFT code's and VASP's mean charges of an element differed by 0.01 e in the median, and by about 0.3 e at most, in perchlorates, where our DFT code's match a calculation with all the electrons."}, "notes": ["Sites are numbered by element in the order of the structure's list, and are given only where an element's atoms differ by 0.05 e or more.", "A Bader charge is not an oxidation state: in a salt it's usually smaller, and in an alloy it also counts how the atoms share the space.", "Our own script averages the atoms' charges, and gives any maximum of the density on a bond between two like atoms of a non-metal or metalloid to those atoms.", "The remaining notes are on the crystal's structure and ground state.", "Without a U, the gap in r²SCAN+rVV10 of a compound with moments on an open d shell can be several times too narrow.", "r²SCAN+rVV10 can choose the wrong magnetic order, or give one to a crystal that really has none."], "values": {"mean_charges_e": {"K": 0.85, "Ag": 0.8, "Cl": -0.7}, "charges_of_unlike_sites_e": {"Cl1": -0.6, "Cl2": -0.75}, "mean_basin_volumes_Å3": {"K": 20.3, "Ag": 16.9, "Cl": 32.2}}, "structure": {"cell": {"a": 8.326, "c": 8.408}, "sites": [["K", "8g", 0.1573, 0.6573, 0.25], ["Ag", "2a", 0, 0, 0], ["Cl", "4e", 0, 0, 0.2864], ["Cl", "8h", 0.1168, 0.3137, 0]], "relaxed_in": "r²SCAN+rVV10", "starting_structure": "a calculated one from the Alexandria database"}, "ground_state": {"method": "r²SCAN+rVV10", "program": "our DFT code", "energy_above_hull_meV_per_atom": 22, "magnetic_order": "antiferromagnetic"}, "run_times": {"this_property": ["Our DFT code, r²SCAN+rVV10 single point with Bader charges (22 atoms, 5×5×5 k-mesh, spin-polarised): 90 s on 16 vCPUs (Intel Xeon)."]}}